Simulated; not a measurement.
{"formula": "C2H16B9N", "space_group": "P2_1", "property": "effective masses", "method": {"name": "r²SCAN+rVV10 without spin–orbit coupling or phonons, as the bare bands' conductivity masses, averaged over each edge's carriers at 300 K", "program": "The DFT code and BoltzTraP2 26.3.1"}, "notes": ["A carrier's mass is the harmonic mean over directions.", "The distance to the next band is the least at one k-point, among the states within 0.1 eV of the edge.", "Coordinates of k are in the reciprocal axes of the conventional cell.", "The remaining notes are on the crystal's structure and ground state.", "In a crystal of molecules, the gap in r²SCAN+rVV10 was typically 35 to 45% narrower than by G₀W₀ in our tests."], "caution": "Some of these results are doubtful; see the notes after them.", "values": {"electron_mass_mₑ": 2.2, "electron_masses_by_direction_mₑ": {"normal to the ab plane": 1.4, "along b": 2.3, "along a": 4.4}, "electron_density_of_states_mass_mₑ": 2.2, "effective_density_of_conduction_states_at_300_K_per_cm3": 8.1e+19, "conduction_bottom_at": "zone-boundary point k = (0.5, 0, −0.5)", "distance_to_the_next_conduction_band_eV": 0.17, "hole_mass_mₑ": 4.6, "hole_masses_by_direction_mₑ": {"at 12° from the normal to the bc plane": 3.1, "along b": 5.0, "at 12° from c": 7.7}, "hole_density_of_states_mass_mₑ": 5.6, "effective_density_of_valence_states_at_300_K_per_cm3": 3.3e+20, "valence_top_at": "zone-boundary point k = (0.5, 0, 0)", "distance_to_the_next_valence_band_eV": 0.0}, "structure": {"cell": {"a": 5.502, "b": 8.905, "c": 9.754, "beta": 90.32}, "sites": [["C", "2a", 0.0124, -0.0002, 0.1721], ["C", "2a", 0.1161, 0.5, 0.7011], ["H", "2a", 0.0596, -0.0027, 0.631], ["H", "2a", 0.0682, 0.1143, 0.147], ["H", "2a", 0.1054, 0.4562, 0.9092], ["H", "2a", 0.1063, 0.6674, 0.1105], ["H", "2a", 0.0954, 0.3444, 0.1083], ["H", "2a", 0.1721, 0.9276, 0.1816], ["H", "2a", 0.1865, 0.7769, 0.4001], ["H", "2a", 0.2373, 0.2218, 0.3936], ["H", "2a", 0.2761, 0.1495, 0.7796], ["H", "2a", 0.3187, 0.9343, 0.8043], ["H", "2a", 0.4039, 0.7192, 0.8476], ["H", "2a", 0.4326, 0.0152, 0.9899], ["H", "2a", 0.4352, 1.0031, 0.5167], ["H", "2a", 0.443, 0.8207, 0.6591], ["H", "2a", 0.4719, 0.2032, 0.6453], ["H", "2a", 0.4863, 0.3178, 0.8373], ["B", "2a", 0.1455, 0.5011, 0.3304], ["B", "2a", 0.2393, 0.4038, 0.1822], ["B", "2a", 0.2418, 0.6048, 0.1872], ["B", "2a", 0.2955, 0.6709, 0.3582], ["B", "2a", 0.3155, 0.337, 0.3505], ["B", "2a", 0.3503, 0.5046, 0.4655], ["B", "2a", 0.4966, 0.5084, 0.1247], ["B", "2a", 0.4818, 0.1974, 0.7833], ["B", "2a", 0.4776, 0.8293, 0.7931], ["N", "2a", 0.2189, 0.5006, 0.5991]], "relaxed_in": "r²SCAN+rVV10", "starting_structure": "a measured one from the Crystallography Open Database"}, "ground_state": {"method": "r²SCAN+rVV10", "program": "dft", "energy_above_hull_meV_per_atom": 172, "magnetic_order": "none"}, "notes_on_the_results": {"on_the_method": {"known_error": "We have no test on crystals of molecules or on bands as narrow as its holes', whose masses depend strongly on the functional, and whose real carriers often hop as small polarons."}}, "run_times": {"this_property": ["r²SCAN+rVV10 single point with band energies, 6 runs (56 atoms, 24 k-points): from 8 s (bands at 1 k-point) to 65 s (bands at 320 k-points) on 16 vCPUs (AMD EPYC), summing to 3.6 min.", "BoltzTraP2, band interpolation and Boltzmann transport (56 atoms, 5 bands, 529 irreducible k-points): 3 s on 4 vCPUs (AMD EPYC).", "Together these used 58 vCPU-minutes."]}}